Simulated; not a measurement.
{"formula": "CuNiSe2", "space_group": "Pc", "property": "relaxed structure and formation energy", "method": {"name": "r²SCAN", "program": "dft", "known_error": "On magnetic metals in our tests, it missed measured formation enthalpies by 0.08 eV per atom and volumes by 2% on average. Its competing phases and elements may have used any of our builds. Put on one zero, their energies agreed within 0.13 meV per atom in nine of ten, but about one magnetic run in fifty ended in another state."}, "notes": ["A learned potential took the relaxation's first steps, and DFT finished it. No distortion of lower symmetry was looked for, except any that an order of spins or orbitals brings, so the crystal may be unstable against one.", "The hull is built from a list of measured and predicted phases of these elements, in the same method. Most of those were relaxed by a learned potential and then loosely by DFT, which in a few left the potential's cell as it was.", "In our tests the cohesive energies of 22 transition metals missed by 0.4 eV per atom on average, and a compound carries its elements' errors in proportion.", "The states at the Fermi level are averaged over about 0.1 eV.", "A label such as Se1 counts that element's sites, in the structure's order.", "The formation energy is relative to fcc Cu, ferromagnetic fcc Ni and trigonal Se.", "Without a U, r²SCAN can turn an insulating sulfide or selenide with moments into a metal, as r²SCAN did GaV₄S₈ in our tests, though most such metals had no gap in HSE06 either.", "r²SCAN can give a metal moments that are too large, or that the real one lacks, and can choose the wrong order."], "caution": "Some of these results are doubtful; see the notes after them.", "structure": {"cell": {"a": 4.058, "b": 5.995, "c": 5.753, "beta": 106.44}, "sites": [["Cu", "2a", 0, 0.0404, 0], ["Ni", "2a", 0.3463, 0.4614, 0.0995], ["Se", "2a", 0.4275, 0.1902, 0.8074], ["Se", "2a", 0.9203, 0.3341, 0.2987]], "relaxed_in": "r²SCAN", "before_relaxation": {"source": "a calculated one from the Alexandria database", "space_group": "Pc", "cell": {"a": 4.124, "b": 6.026, "c": 5.685, "beta": 106.59}, "sites": [["Cu", "2a", 0, 0.0445, 0], ["Ni", "2a", 0.3314, 0.455, 0.1063], ["Se", "2a", 0.4263, 0.1919, 0.8066], ["Se", "2a", 0.9078, 0.3353, 0.3022]]}}, "values": {"formation_energy_eV_per_atom": -0.215, "energy_above_hull_meV_per_atom": 80, "cohesive_energy_eV_per_atom": 3.62, "band_gap_eV": 0.0, "states_at_fermi_level_per_eV_per_atom": 0.49, "unenhanced_sommerfeld_coefficient_mJ_per_K2_per_mol_of_atoms": 1.16, "density_g_per_cm3": 6.93, "volume_Å3_per_atom": 16.78, "magnetic_order": "ferromagnetic", "kind_of_order_is_decided_in_this_method": false, "net_moment_μB_per_formula_unit": 0.61, "dimensions_of_bonding": 3, "is_polar": true, "nearest_neighbours_Å": {"Ni–Se": 2.38, "Cu–Se": 2.44}, "neighbours": {"Cu": "5 Se at 2.44 to 2.54 Å, 1 Ni at 2.87 Å and 2 Cu at 2.92 Å", "Ni": "5 Se at 2.38 to 2.45 Å, 1 Cu at 2.87 Å and 2 Ni at 2.91 Å [NiSe₅ square pyramid]", "Se1": "2 Ni at 2.38 and 2.43 Å and 3 Cu (1 at 2.44, 1 at 2.48 and 1 at 2.51 Å)", "Se2": "3 Ni (2 at 2.41 and 1 at 2.45 Å) and 2 Cu at 2.50 and 2.54 Å"}, "lowest_mixture_of_other_formulas": [{"formula": "CuNi2Se4", "space_group": "Fd-3m", "share_of_atoms": 0.875, "formation_energy_eV_per_atom": -0.337, "structure_is_from": "Alexandria"}, {"formula": "Cu", "share_of_atoms": 0.125}], "energy_above_that_mixture_meV_per_atom": 80}, "notes_on_the_results": {"notes": ["Through its 5 Se, Cu shares edges with 2 Cu and 3 Ni, and corners with 4 Cu (Cu–Se–Cu 111 to 120°) and 6 Ni. Through its 5 Se, Ni shares edges with 3 Cu and 2 Ni, and corners with 6 Cu and 4 Ni (Ni–Se–Ni 113 to 126°).", "Another structure of this formula, one from Alexandria in space group P-1, lies 46 meV per atom below the crystal. That structure has a formation energy of −0.261 eV per atom and 17.8 Å³ per atom, and is listed with 8 atoms in its primitive cell. On its own mesh of k-points, that structure's gap is zero in r²SCAN (a full calculation may find another magnetic order, and a gap that differs by about 1 eV).", "The magnetic order is undecided, since the lowest states are too close to rank with confidence."]}, "run_times": {"relaxation_and_ground_state": ["The learned potential PET-OMat, first guess at the structure, which DFT may not use (8 atoms): 8 s on 4 vCPUs (AMD EPYC).", "r²SCAN single point, 6 runs (8 atoms): from 17 s (72 k-points, spin-polarised) to 38 s (240 k-points, spin-polarised, light settings) on 4 vCPUs, summing to 2.9 min.", "r²SCAN single point, 16 runs (spin-polarised): from 18 s (16 atoms, 120 k-points, light settings) to 1.8 min (16 atoms, 360 k-points) on 16 vCPUs, summing to 11 min.", "r²SCAN relaxation, 2 runs (spin-polarised): 27 s (8 atoms, 280 k-points, 7 steps) and 3.8 min (16 atoms, 360 k-points, 6 steps) on 16 vCPUs.", "r²SCAN single point with band energies (8 atoms, 720 k-points, bands at 472 k-points, spin-polarised): 42 s on 16 vCPUs (AMD EPYC).", "Together these used 4.3 vCPU-hours."]}}